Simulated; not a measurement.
{"formula": "Rb3Cu2F6", "space_group": "I4/mmm", "property": "plasma frequency and Fermi velocity", "method": {"name": "r²SCAN+U (U = 3 eV on Cu)", "program": "The DFT code and BoltzTraP2 26.3.1", "known_error": "In our tests on 28 metals, its plasma frequencies missed the measured ones by 13% in the median and were mostly too high, most of all in the magnets Fe and FeSn, at 1.7 and 2.6 times the measured."}, "notes": ["BoltzTraP2 interpolated the bands from 273 irreducible k-points. The sums over the Fermi surface are at 300 K, without spin–orbit coupling. The plasma frequency is Drude's, unscreened. All electrons are taken to have one mean free path λ, which isn't calculated. Correlations that make electrons heavier are left out.", "These figures depend on the U, and this method can leave a real Mott insulator metallic.", "These are the figures of the magnetic order that is given, and can change much with that order.", "The remaining notes are on the crystal's structure and ground state.", "r²SCAN+U can choose the wrong magnetic order, or give one to a crystal that really has none."], "caution": "Some of these results are doubtful; see the notes after them.", "structure": {"cell": {"a": 4.037, "c": 22.687}, "sites": [["Rb", "2a", 0, 0, 0], ["Rb", "4e", 0, 0, 0.1845], ["Cu", "4e", 0, 0, 0.4007], ["F", "4e", 0, 0, 0.3082], ["F", "8g", 0, 0.5, 0.0867]], "relaxed_in": "r²SCAN+U (U = 3 eV on Cu)", "starting_structure": "a calculated one from the Alexandria database"}, "values": {"plasma_frequency_eV": 1.36, "rms_fermi_velocity_1e5_m_per_s": 2.65, "resistivity_times_mean_free_path_1e-16_ohm_m2": 70.9, "lowest_plasma_frequency_eV": 0.0, "highest_plasma_frequency_eV": 1.67, "resistivity_times_mean_free_path_along_best_axis_1e-16_ohm_m2": 47.2, "resistivity_times_mean_free_path_along_worst_axis_1e-16_ohm_m2": null, "spin_polarisation_of_current_percent": -100}, "ground_state": {"method": "r²SCAN+U", "program": "dft", "energy_above_hull_meV_per_atom": 94, "magnetic_order": "ferromagnetic", "kind_of_order_is_decided_in_this_method": false}, "notes_on_the_results": {"notes": ["The plasma frequency is 1.67 eV in the ab plane and 0.00 along c, with a root mean square of 1.36.", "The resistivity times λ is 47.2 × 10⁻¹⁶ Ω m² in the ab plane and over 100000 along c, with a harmonic mean of 70.9. A product of over 999 isn't given as a value, since it is only rough, and the k-mesh's noise can make it far too low.", "The mean plasma frequency is 0.00 eV for the majority spin and 1.36 eV for the minority spin, which add in squares. In these sums the two spins have 0.00 and 0.17 states per eV and atom. With one relaxation time, the current's spin polarisation is 100%, in favour of the minority spin.", "A plasma frequency under 0.2 eV may be mostly the k-mesh's noise.", "The remaining notes are on the crystal's structure and ground state.", "The lowest calculated mixture of competing phases rests on the fitted energy of Cu, with which that metal's compounds are usually off by 0.1 eV for each of its atoms, and seldom by over 0.3. Alloys and other metal-rich compounds of Cu are left out in r²SCAN+U, and one of them might lower the mixture.", "The magnetic order is undecided, since the lowest states are too close to rank with confidence.", "The Cu ions lie on a symmetry axis and, by a rough count from the net moment, may have their d level partly filled, and no run started from a Jahn–Teller distortion that alternates from ion to ion. So r²SCAN+U could have missed a gap that needs such a distortion, or an order of the orbitals or charges.", "The crystal comes out as a metal with its U, which suits insulators: a U favours moments, and an order of charges or orbitals that would open a gap can be missed."]}, "run_times": {"this_property": ["r²SCAN+U single point with band energies, 5 runs (11 atoms, 576 k-points, spin-polarised): from 22 s (bands at 51 k-points) to 40 s (bands at 320 k-points) on 16 vCPUs (Intel Xeon), summing to 2.4 min.", "BoltzTraP2, band interpolation and Boltzmann transport, 3 runs (11 atoms, 2 bands): from 2 s (51 irreducible k-points) to 3 s (273 irreducible k-points) on 4 vCPUs (Intel Xeon), summing to 7 s.", "Together these used 39 vCPU-minutes."]}}